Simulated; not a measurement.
{"formula": "YV2Ru2", "space_group": "I4/mmm", "property": "electric field gradients and quadrupole couplings", "method": {"name": "r²SCAN", "program": "dft", "known_error": "In our tests on 74 crystals, none a known magnet or with a U, 83 quadrupole couplings lay typically 10% from the measured ones, but small ones can be far off, and in four salts with nearly degenerate d orbitals Fe's Mössbauer splittings were mostly 1.6 to 3 times too large."}, "notes": ["The gradients are for atoms at rest. Vzz is the tensor's principal value of largest size. A coupling is the size of eQVzz/h, for the isotope's tabulated quadrupole moment Q (Stone, IAEA, INDC(NDS)-0833, 2021).", "The gradients are those of the magnetic state, whose order, uneven filling of the orbitals or slight distortion can give a site a gradient or an asymmetry that the structure's symmetry forbids. Where it makes a site's atoms differ, the largest is given. An NQR line leaves out the hyperfine field of that order, which would split it."], "caution": "Some of these results are doubtful; see the notes after them.", "structure": {"cell": {"a": 4.129, "c": 10.312}, "sites": [["Y", "2a", 0, 0, 0], ["V", "4d", 0, 0.5, 0.25], ["Ru", "4e", 0, 0, 0.3746]], "relaxed_in": "r²SCAN", "starting_structure": "a calculated one from the Alexandria database"}, "values": {"sites": {"Y": {"Vzz_1e21_V_per_m2": 1.88, "asymmetry": 0.0}, "V": {"Vzz_1e21_V_per_m2": 3.22, "asymmetry": 0.0, "Vzz_axis": "along c", "isotope": "51V", "quadrupole_coupling_size_MHz": 4.04, "highest_NQR_line_MHz": 0.867}, "Ru": {"Vzz_1e21_V_per_m2": -9.78, "asymmetry": 0.0, "isotope": "101Ru", "quadrupole_coupling_size_MHz": 109, "highest_NQR_line_MHz": 32.6}}}, "ground_state": {"method": "r²SCAN", "program": "dft", "energy_above_hull_meV_per_atom": 74, "magnetic_order": "antiferromagnetic", "kind_of_order_is_decided_in_this_method": false}, "notes_on_the_results": {"notes": ["By Löwdin's projections, V's d orbitals hold 3.86 electrons, and dxy + dx²−y² − (dxz + dyz)/2 − dz² is −0.01, with z along the axis of Vzz. These counts move charge from anions to cations, so they compare only between sites with like neighbours, and to about 0.03 electron. A positive imbalance makes Vzz more positive, but uneven p orbitals, which aren't counted, often outweigh it.", "At Y and Ru, a coarser mesh of k-points may change the gradient by up to a quarter, or by 0.04 × 10²¹ V/m² where it is small.", "The remaining notes are on the crystal's structure and ground state.", "The magnetic order is undecided, since the lowest states are too close to rank with confidence. DFT often gives a metal weak moments that the real one lacks, so this one's may not be real."]}, "run_times": {"this_property": ["r²SCAN single point with electric field gradients (5 atoms, 4,608 k-points, spin-polarised): 58 s on 16 vCPUs (AMD EPYC).", "r²SCAN single point with electric field gradients (5 atoms, 2,048 k-points, spin-polarised): 2.2 min on 4 vCPUs (Intel Xeon).", "r²SCAN single point (5 atoms, 972 k-points, spin-polarised): 65 s on 4 vCPUs (AMD EPYC).", "Together these used 29 vCPU-minutes."]}}